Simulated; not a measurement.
{"formula": "Cu2HgSiTe2S2", "space_group": "C2", "property": "orbital make-up of the electronic states", "method": {"name": "r²SCAN, with Löwdin's projections of the states", "program": "our DFT code", "known_error": "In our tests on 61 crystals, our DFT code and VASP agreed within 0.05 eV on a centre and 1 point on a share nine times in ten, but another choice of orbitals often changes a share by 10 to 60% of itself, and typically moves a centre by 0.1 eV, or by 0.3 for an early metal's d and 0.7 for a metal's p."}, "notes": ["Our DFT code projects the states on free atoms' orbitals, made orthogonal by Löwdin's method, and our own script averages over energy, so counts and shares are approximate.", "A shell's centre is the mean energy of the middle 80% of its filled states, over all its element's atoms, and its marks are the means around their 10% and 90% points. Its count includes its share of the bonds, so a formally empty shell has one too.", "Energies are from the valence-band top, and states are counted down to −12 eV, or −17 for Hg 5d, Si 3p, Te 5s, Te 5p and S 3p. A shell may have gaps between its marks, so its centre is a mean and needn't be a level. Weight in a distant band can pull a mark far out, and the centre too.", "The shares of the highest filled and the lowest empty state are means over any states that are degenerate with them. Those within 0.3 eV can differ, since a flatter band nearby can outweigh that state.", "These states are calculated without spin–orbit coupling, which would split Hg 5d and Te 5p, and could mix or swap the make-up of the band edges.", "The remaining notes are on the crystal's structure and ground state.", "The ground state's two gaps alone don't show whether spin–orbit coupling has inverted the bands.", "r²SCAN puts Cu's and Ag's filled d levels too high, so such a compound's gap is typically 0.6 to 1.1 eV too narrow, and can close."], "caution": "Some of these results are doubtful; see the notes after them.", "structure": {"cell": {"a": 12.314, "b": 5.816, "c": 5.8, "beta": 116.01}, "sites": [["Cu", "4c", 0.2499, 0, 0.3033], ["Hg", "2a", 0, 0.5007, 0], ["Si", "2b", 0, 0.0482, 0.5], ["Te", "4c", 0.1412, 0.7927, 0.861], ["S", "4c", 0.1261, 0.2376, 0.4032]], "relaxed_in": "r²SCAN", "starting_structure": "a calculated one from the Open Quantum Materials Database"}, "values": {"filled_shells": {"Cu 3d": {"electrons_per_atom": 9.8, "centre_eV": -2.09, "lower_mark_eV": -3.7, "upper_mark_eV": -1.0}, "Hg 5d": {"electrons_per_atom": 10.0, "centre_eV": -7.43, "lower_mark_eV": -7.8, "upper_mark_eV": -6.3}, "Si 3p": {"electrons_per_atom": 2.3, "centre_eV": null, "lower_mark_eV": null, "upper_mark_eV": -2.2}, "Te 5s": {"electrons_per_atom": 1.8, "centre_eV": -11.75, "lower_mark_eV": -12.4, "upper_mark_eV": -6.3}, "Te 5p": {"electrons_per_atom": 4.6, "centre_eV": -3.23, "lower_mark_eV": -6.3, "upper_mark_eV": -0.7}, "S 3p": {"electrons_per_atom": 4.8, "centre_eV": -4.4, "lower_mark_eV": -7.2, "upper_mark_eV": -1.3}}, "shares_within_0.3_eV_of_the_valence_band_top_percent": {"Cu 3d": 38, "Te 5p": 37, "S 3p": 19, "Hg 5d": 1, "Si 3p": 1, "Te 5s": 1, "the rest": 4}, "shares_within_0.3_eV_of_the_conduction_band_bottom_percent": {"Te 5p": 20, "S 3p": 10, "Te 5s": 6, "Cu 3d": 5, "Si 3p": 4, "the rest": 55}, "shares_of_the_highest_filled_state_percent": {"Cu 3d": 35, "Te 5p": 35, "S 3p": 25, "Hg 5d": 1, "Te 5s": 1, "the rest": 3}, "shares_of_the_lowest_empty_state_percent": {"Te 5p": 15, "Te 5s": 10, "S 3p": 8, "Cu 3d": 4, "the rest": 62}}, "ground_state": {"method": "r²SCAN", "program": "our DFT code", "energy_above_hull_meV_per_atom": 76, "magnetic_order": "none"}, "notes_on_the_results": {"notes": ["Part of Si 3p lies far down, among the s bands, which pull its lower mark down to −13.7 eV, and can pull its centre too, which comes out at −6.53 eV, so neither is given as a value.", "The rest of the states lies in shells that aren't named, such as most elements' outer s, or in no orbital, as between the atoms. At the conduction-band bottom it is so large that the named shells are a poor description. Most metals' empty p shells aren't projected on, so their neighbours' counts and shares take in part of that weight."]}, "run_times": {"this_property": ["Our DFT code, r²SCAN single point with density of states (8 atoms, 6×6×6 k-mesh, 11×11×11 k-mesh for the density of states): 43 s on 16 vCPUs (AMD EPYC)."]}}